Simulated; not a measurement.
{"series": "Atoms on a site of Te, beside another of the same across the layer, in monolayer MoTe₂", "what_changes": "what is put in", "about": "These values are gathered from the members' own records, and the series may have further members that aren't given here. A pair of members is compared in the methods that have both. The methods disagree on it if two put it in opposite orders, each by more than any stated margin, and it's otherwise too close to tell if one is within that margin. Signs are counted likewise. A percentage is null where the mean size is within the margin. Agreement between methods doesn't show that they're right.", "quantities": [{"quantity": "the neutral defect's formation energy, with every element from its own phase, in eV", "methods_and_checks": ["Plane-wave DFT, of single defects or pairs in free-standing monolayers, in cells of 72 to 252 sites at Γ, with no spin–orbit coupling. Each charge's lowest shape and spin was searched for, and charged cells are corrected to a lone defect. HSE06, r²SCAN+rVV10 and rev-vdW-DF2 are relaxed on their own lattices. The screened hybrid, whose exact exchange follows the sheet's screening, is a single point on HSE06's structure. X_Y is X on a site of Y, v a vacancy, ad an adatom and i an interstitial. The levels missed their lab check, by about 15% of the gap against 12 that were measured on substrates, and ordered those no better than chance. HSE06's type of doping was right in 24 of 26 cases. No formation energy was checked against a measurement."], "members": [{"member": "C_Te–C_Te(across)", "HSE06": 5.37, "r²SCAN+rVV10": 4.97, "rev-vdW-DF2": 4.75}, {"member": "N_Te–N_Te(across)", "HSE06": 2.23, "r²SCAN+rVV10": 1.63, "rev-vdW-DF2": 1.5}, {"member": "O_Te–O_Te(across)", "HSE06": -3.24, "r²SCAN+rVV10": -4.09, "rev-vdW-DF2": -4.22}, {"member": "F_Te–F_Te(across)", "HSE06": -2.66, "r²SCAN+rVV10": -3.18, "rev-vdW-DF2": -2.86}, {"member": "P_Te–P_Te(across)", "HSE06": 0.53, "r²SCAN+rVV10": 0.44, "rev-vdW-DF2": 0.37}, {"member": "S_Te–S_Te(across)", "HSE06": -1.69, "r²SCAN+rVV10": -1.9, "rev-vdW-DF2": -1.95}, {"member": "Se_Te–Se_Te(across)", "HSE06": -1.2, "r²SCAN+rVV10": -1.27, "rev-vdW-DF2": -1.22}], "agreement": {"margin": 0.1, "all methods": {"on_each_member's_sign": {"agree": 7, "disagree": 0}, "on_each_pair's_order": {"agree": 21, "disagree": 0}}, "r²SCAN+rVV10 against HSE06": {"on_each_member's_sign": {"agree": 7, "disagree": 0}, "on_each_pair's_order": {"agree": 21, "disagree": 0}, "mean_difference": -0.391, "mean_absolute_difference_as_percent_of_the_mean_size": 16.2, "mean_absolute_difference_in_changes_between_members_as_percent_of_their_mean_size": 9.7}, "rev-vdW-DF2 against HSE06": {"on_each_member's_sign": {"agree": 7, "disagree": 0}, "on_each_pair's_order": {"agree": 21, "disagree": 0}, "mean_difference": -0.424, "mean_absolute_difference_as_percent_of_the_mean_size": 17.6, "mean_absolute_difference_in_changes_between_members_as_percent_of_their_mean_size": 11.7}}}, {"quantity": "the (+1/0) level, in eV above the middle of each method's own gap", "methods_and_checks": ["Plane-wave DFT, of single defects or pairs in free-standing monolayers, in cells of 72 to 252 sites at Γ, with no spin–orbit coupling. Each charge's lowest shape and spin was searched for, and charged cells are corrected to a lone defect. HSE06, r²SCAN+rVV10 and rev-vdW-DF2 are relaxed on their own lattices. The screened hybrid, whose exact exchange follows the sheet's screening, is a single point on HSE06's structure. X_Y is X on a site of Y, v a vacancy, ad an adatom and i an interstitial. The levels missed their lab check, by about 15% of the gap against 12 that were measured on substrates, and ordered those no better than chance. HSE06's type of doping was right in 24 of 26 cases. No formation energy was checked against a measurement."], "members": [{"member": "C_Te–C_Te(across)", "note": "HSE06's gap is 1.57 eV. At the charge +1 the carrier is lower when spread over the cell in r²SCAN+rVV10, where a higher state that holds it is counted.", "HSE06": -1.0, "screened hybrid": -1.0, "r²SCAN+rVV10": -1.02}, {"member": "N_Te–N_Te(across)", "note": "No such level was found in or near the gap."}, {"member": "O_Te–O_Te(across)", "note": "No such level was found in or near the gap."}, {"member": "F_Te–F_Te(across)", "note": "HSE06's gap is 1.57 eV.", "HSE06": -0.53, "screened hybrid": -0.1, "r²SCAN+rVV10": -0.23, "rev-vdW-DF2": -0.2}, {"member": "P_Te–P_Te(across)", "note": "No such level was found in or near the gap."}, {"member": "S_Te–S_Te(across)", "note": "No such level was found in or near the gap."}, {"member": "Se_Te–Se_Te(across)", "note": "No such level was found in or near the gap."}], "agreement": {"margin": 0.1, "all methods": {"on_each_member's_sign": {"agree": 1, "disagree": 0, "too_close_to_tell": 1}, "on_each_pair's_order": {"agree": 1, "disagree": 0}}, "screened hybrid against HSE06": {"on_each_member's_sign": {"agree": 1, "disagree": 0, "too_close_to_tell": 1}, "on_each_pair's_order": {"agree": 1, "disagree": 0}, "mean_difference": 0.215, "mean_absolute_difference_as_percent_of_the_mean_size": 28.1, "mean_absolute_difference_in_changes_between_members_as_percent_of_their_mean_size": 91.5}, "r²SCAN+rVV10 against HSE06": {"on_each_member's_sign": {"agree": 2, "disagree": 0}, "on_each_pair's_order": {"agree": 1, "disagree": 0}, "mean_difference": 0.14, "mean_absolute_difference_as_percent_of_the_mean_size": 20.9, "mean_absolute_difference_in_changes_between_members_as_percent_of_their_mean_size": 68.1}}}, {"quantity": "the (0/-1) level, in eV above the middle of each method's own gap", "methods_and_checks": ["Plane-wave DFT, of single defects or pairs in free-standing monolayers, in cells of 72 to 252 sites at Γ, with no spin–orbit coupling. Each charge's lowest shape and spin was searched for, and charged cells are corrected to a lone defect. HSE06, r²SCAN+rVV10 and rev-vdW-DF2 are relaxed on their own lattices. The screened hybrid, whose exact exchange follows the sheet's screening, is a single point on HSE06's structure. X_Y is X on a site of Y, v a vacancy, ad an adatom and i an interstitial. The levels missed their lab check, by about 15% of the gap against 12 that were measured on substrates, and ordered those no better than chance. HSE06's type of doping was right in 24 of 26 cases. No formation energy was checked against a measurement."], "members": [{"member": "C_Te–C_Te(across)", "note": "HSE06's gap is 1.57 eV.", "HSE06": -0.2, "screened hybrid": -0.16, "r²SCAN+rVV10": -0.09, "rev-vdW-DF2": -0.05}, {"member": "N_Te–N_Te(across)", "note": "HSE06's gap is 1.57 eV. In HSE06 and the screened hybrid the perfect sheet's own level for trapped electrons is deeper than this one or within 0.2 eV of it, so in this step the defect holds them little better, if at all. At the charge -1, r²SCAN+rVV10 has another shape or spin than HSE06, and rev-vdW-DF2 starts from that. In HSE06 the charge -1 is never the lowest (negative U).", "HSE06": 0.65, "screened hybrid": 0.74, "r²SCAN+rVV10": 0.66, "rev-vdW-DF2": 0.58}, {"member": "O_Te–O_Te(across)", "note": "HSE06's gap is 1.57 eV.", "HSE06": 0.59, "screened hybrid": 0.69, "r²SCAN+rVV10": 0.66}, {"member": "F_Te–F_Te(across)", "note": "HSE06's gap is 1.57 eV.", "HSE06": 0.51, "screened hybrid": 0.6, "r²SCAN+rVV10": 0.6, "rev-vdW-DF2": 0.67}, {"member": "P_Te–P_Te(across)", "note": "HSE06's gap is 1.57 eV.", "HSE06": 0.63, "screened hybrid": 0.63, "r²SCAN+rVV10": 0.65, "rev-vdW-DF2": 0.61}, {"member": "S_Te–S_Te(across)", "note": "HSE06's gap is 1.57 eV. In HSE06 and the screened hybrid the perfect sheet's own level for trapped electrons is deeper than this one or within 0.2 eV of it, so in this step the defect holds them little better, if at all.", "HSE06": 0.71, "screened hybrid": 0.82, "r²SCAN+rVV10": 0.79}, {"member": "Se_Te–Se_Te(across)", "note": "HSE06's gap is 1.57 eV. In HSE06 and the screened hybrid the perfect sheet's own level for trapped electrons is deeper than this one or within 0.2 eV of it, so in this step the defect holds them little better, if at all.", "HSE06": 0.76, "screened hybrid": 0.86, "r²SCAN+rVV10": 0.83}], "agreement": {"margin": 0.1, "all methods": {"on_each_member's_sign": {"agree": 6, "disagree": 0, "too_close_to_tell": 1}, "on_each_pair's_order": {"agree": 12, "disagree": 0, "too_close_to_tell": 9}}, "screened hybrid against HSE06": {"on_each_member's_sign": {"agree": 7, "disagree": 0}, "on_each_pair's_order": {"agree": 13, "disagree": 0, "too_close_to_tell": 8}, "mean_difference": 0.0757, "mean_absolute_difference_as_percent_of_the_mean_size": 13.1, "mean_absolute_difference_in_changes_between_members_as_percent_of_their_mean_size": 13.8}, "r²SCAN+rVV10 against HSE06": {"on_each_member's_sign": {"agree": 6, "disagree": 0, "too_close_to_tell": 1}, "on_each_pair's_order": {"agree": 12, "disagree": 0, "too_close_to_tell": 9}, "mean_difference": 0.0643, "mean_absolute_difference_as_percent_of_the_mean_size": 11.1, "mean_absolute_difference_in_changes_between_members_as_percent_of_their_mean_size": 13.5}, "rev-vdW-DF2 against HSE06": {"on_each_member's_sign": {"agree": 3, "disagree": 0, "too_close_to_tell": 1}, "on_each_pair's_order": {"agree": 3, "disagree": 0, "too_close_to_tell": 3}, "mean_difference": 0.055, "mean_absolute_difference_as_percent_of_the_mean_size": 20.1, "mean_absolute_difference_in_changes_between_members_as_percent_of_their_mean_size": 32.2}}}]}